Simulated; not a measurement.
{"fragment": "C2H5", "formula": "C2H5", "face": "tetragonal MoSi₂(112)", "about": "Part of a network of reactions for the thermal atomic layer deposition of MoSi2 on itself. The slab was cut from the crystal at rev-vdW-DF2's lattice (a = 3.215, c = 7.867 Å), and is 8.3 Å thick, with its lowest 57% of atoms held and Si outermost. In rev-vdW-DF2 it had the lowest surface energy of 19 endings of 9 low-index faces that aren't polar, each in its smallest cell, at chemical potentials midway between those of the film's equilibria with its two neighbouring solids. In rev-vdW-DF2's tests of this slab with Cl, CO and an adatom, a finer k-mesh than the energies' moved an energy of adsorption by up to 0.02 eV (1.8%), a wider cell (where the site was the same) by 0.03 eV (2.3%), and more held layers by 0.09 eV (7.4%), where the percentages are of those energies' mean size. Its outer atoms shift off their symmetric places, in patterns that lie within 0.02 eV a cell of one another. The film is taken to be this form of the crystal, though it may grow in another, or be amorphous.", "method": "Plane-wave PAW DFT. rev-vdW-DF2 made the structures and vibrations, from starts that learned potentials proposed, and r²SCAN+rVV10, optB88-vdW and RPBE are single points on those structures. optB88-vdW is close kin to rev-vdW-DF2, so their agreement shows little, and RPBE has no dispersion, so it binds large fragments too weakly. A star marks what is adsorbed. Each fragment is alone in its cell on a clean face, where a film that grows is crowded and rough. Energies are electronic, with no zero-point energy unless they say so. The slab is Mo24Si60, with its lowest 48 atoms held, in a cell of 1.24 nm² by 25 Å, with a dipole correction. Its k-mesh is 2×2 shifted for structures and 3×3 for energies, which are extrapolated from a Gaussian smearing of 0.2 eV. Each energy had a search for lower electronic states. rev-vdW-DF2's also tested for a magnet, and the other methods have spin only where it found one. Free molecules and solids were relaxed in rev-vdW-DF2 too, in cells and meshes of their own, and each method has one cutoff for them and the slab. Atoms count as bonded within 1.22 times the sum of their covalent radii plus 0.1 Å, and hollows of different stacking aren't told apart. Wavenumbers are with the slab held still, so by the reduced mass the stretch of a bond to one of its atoms is too low, by up to about half where that atom is much the lighter.", "search": "The learned potential PET-MAD relaxed 40 starts, which were made by docking it at random sites. It then tried 16 changes to the lowest. Another learned potential relaxed 96 more starts. DFT relaxed 5 of the proposed structures.", "known_errors": ["Against 9 binding energies of H, O and small molecules on Ru, Rh and Ir, derived from measurements, the mean absolute error was 0.33 eV (29% of the mean size) in rev-vdW-DF2, 0.49 (43%) in r²SCAN+rVV10, 0.33 (29%) in optB88-vdW and 0.29 (25%) in RPBE. In rev-vdW-DF2, all of them were too strong. RPBE's error is mostly that of NH₃ and two alkanes, which it binds too weakly or not at all. In rev-vdW-DF2, 7 differences between them of over 0.2 eV (0.61 on average) were 25% off, and 100% had the right sign. So rev-vdW-DF2 missed our pass mark (0.2 eV and 25%, with differences under 50% off and 85% right in sign). Trends between faces are barely tested. No measured case had a halogen, a precursor or a large ligand, or was on Mo or a compound.", "A random 75 early fragments were searched again, about three times as hard and from another seed. In rev-vdW-DF2 that found a state over 0.1 eV lower (3% of a mean formation energy) in 6 of them, by at most 0.8 eV. The larger ones among them had had about 50 to 65 starts on PET-MAD, where later ones have 112."], "first_starts_that_became_something_else_on_PET-MAD": {"C2H4* + H*": 1}, "formation_energy_eV": {"reaction": "2 CH4(g) → C2H5* + 1.5 H2(g)", "rev-vdW-DF2": 0.22, "r²SCAN+rVV10": 0.24, "optB88-vdW": 0.18, "RPBE": 0.76, "range": "0.58 eV, 166% of their mean size (0.06 eV without RPBE)", "signs": "agree"}, "in_rev-vdW-DF2": {"bonded": "C to 1 Si", "bonds_to_the_slab_Å": {"C1–Si(s)": [1.91]}, "own_bonds_Å": {"C1–H2": 1.1, "C1–H3": 1.1, "C1–C4": 1.53, "C4–H5": 1.1, "C4–H6": 1.1, "C4–H7": 1.1}, "bader_charge_e": -0.61, "bader_charges_e": {"C1": -0.64, "H2": 0.01, "H3": 0.01, "C4": 0.03, "H5": -0.0, "H6": -0.01, "H7": -0.01}, "work_function_eV": {"clean": 4.58, "with_it": 4.4}, "largest_move_of_a_slab_atom_Å": 0.15, "structure_Å": "C1 0.00 0.00 2.06; H2 -0.36 1.01 2.32; H3 1.06 -0.04 2.36; C4 -0.81 -1.08 2.78; H5 -0.75 -0.96 3.87; H6 -0.45 -2.09 2.53; H7 -1.88 -1.03 2.49; Si(s) 0.00 -0.09 0.15"}, "run_times": ["a search for a fragment's poses with the learned potential PET-MAD (91 atoms): 135 s on 16 vCPUs (AMD EPYC).", "relaxations with a learned potential, and not DFT (91 atoms): 6 s on one shared H100.", "rev-vdW-DF2 relaxation of a slab, 6 runs (84 to 91 atoms): 23 to 263 s each on 16 vCPUs (AMD EPYC).", "rev-vdW-DF2 single point on a slab, with a search for lower electronic states, 3 runs (84 to 91 atoms): 16 to 287 s each on 16 vCPUs (AMD EPYC).", "r²SCAN+rVV10 single point on a slab, with a search for lower electronic states, 2 runs (84 to 91 atoms): 92 to 162 s each on 16 vCPUs (AMD EPYC).", "optB88-vdW single point on a slab, with a search for lower electronic states, 2 runs (84 to 91 atoms): 29 to 34 s each on 16 vCPUs (AMD EPYC).", "RPBE single point on a slab, with a search for lower electronic states, 2 runs (84 to 91 atoms): 41 to 43 s each on 16 vCPUs (AMD EPYC).", "rev-vdW-DF2 force constants of an adsorbate by finite differences in the DFT code, 2 runs (91 atoms): 385 to 392 s each on 16 vCPUs (AMD EPYC)."]}